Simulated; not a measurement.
{"formula": "SrZnPdF6", "space_group": "P312", "property": "electric field gradients and quadrupole couplings", "method": {"name": "r²SCAN", "program": "dft", "known_error": "In our tests on 74 crystals, none a known magnet or with a U, 83 quadrupole couplings lay typically 10% from the measured ones, but small ones can be far off, and in four salts with nearly degenerate d orbitals Fe's Mössbauer splittings were mostly 1.6 to 3 times too large."}, "notes": ["The gradients are for atoms at rest. Vzz is the tensor's principal value of largest size. A coupling is the size of eQVzz/h, for the isotope's tabulated quadrupole moment Q (Stone, IAEA, INDC(NDS)-0833, 2021).", "The gradients are those of the magnetic state, whose order, uneven filling of the orbitals or slight distortion can give a site a gradient or an asymmetry that the structure's symmetry forbids. Where it makes a site's atoms differ, the largest is given. An NQR line leaves out the hyperfine field of that order, which would split it.", "The remaining notes are on the crystal's structure and ground state.", "r²SCAN can choose the wrong magnetic order, or give one to a crystal that really has none."], "caution": "The crystal's structure or ground state is in some doubt; see the notes after the results.", "values": {"sites": {"Sr": {"Vzz_1e21_V_per_m2": -1.85, "asymmetry": 0.0, "isotope": "87Sr", "quadrupole_coupling_size_MHz": 13.6, "highest_NQR_line_MHz": 2.27}, "Zn": {"Vzz_1e21_V_per_m2": 0.59, "asymmetry": 0.0, "Vzz_axis": "along c", "isotope": "67Zn", "quadrupole_coupling_size_MHz": 1.73, "highest_NQR_line_MHz": 0.519}, "Pd": {"Vzz_1e21_V_per_m2": null}, "F": {"Vzz_1e21_V_per_m2": -6.78, "asymmetry": 0.52}}}, "structure": {"cell": {"a": 5.49, "c": 5.186}, "sites": [["Sr", "1a", 0, 0, 0], ["Zn", "1d", "1/3", "2/3", 0.5], ["Pd", "1f", "2/3", "1/3", 0.5], ["F", "6l", 0.0196, 0.3649, 0.7186]], "relaxed_in": "r²SCAN", "starting_structure": "a calculated one from the Alexandria database"}, "ground_state": {"method": "r²SCAN", "program": "dft", "energy_above_hull_meV_per_atom": 42, "magnetic_order": "ferromagnetic", "kind_of_order_is_decided_in_this_method": false}, "notes_on_the_results": {"notes": ["In 10²¹ V/m², Vzz comes out as −0.13 (asymmetry 0.00) at Pd. That isn't given as a value, since it's what is left of large parts that cancel, on which our codes have disagreed.", "The remaining notes are on the crystal's structure and ground state.", "The magnetic order is undecided, since the lowest states are too close to rank with confidence.", "The gap depends on the order: in r²SCAN and on the same k-points, another state, with opposed spins and no net moment, has a gap that is 0.07 eV wider.", "Without a U, the gap in r²SCAN of a compound with moments on an open d shell can be several times too narrow."]}, "run_times": {"this_property": ["r²SCAN single point with electric field gradients (9 atoms, 392 k-points, spin-polarised): 44 s on 4 vCPUs (AMD EPYC)."]}}